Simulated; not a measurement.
{"formula": "ScPt3", "space_group": "Pm-3m", "property": "relaxed structure and ground state", "method": {"name": "PBEsol", "program": "dft", "in_general": "The crystal is relaxed with density functional theory in a plane-wave PAW code, using PBEsol, a GGA functional, with spin. DFT starts from a learned potential's guess (PET-MAD or PET-OMat) where that lies near the starting structure, and from the starting structure too where the guess goes far. A few collinear magnetic orders are tried wherever a moment survives, and the relaxation keeps the starting symmetry unless such an order lowers it. All this is at 0 K, for perfectly ordered crystals, without zero-point energy, spin–orbit coupling, a Hubbard U or long-range dispersion forces."}, "structure": {"cell": {"a": 3.952}, "sites": [["Sc", "1a", 0, 0, 0], ["Pt", "3c", 0, 0.5, 0.5]], "relaxed_in": "PBEsol", "starting_structure": "a measured one from the Crystallography Open Database", "before_relaxation": {"space_group": "Pm-3m", "cell": {"a": 3.954}, "sites": [["Sc", "1a", 0, 0, 0], ["Pt", "3c", 0, 0.5, 0.5]]}}, "values": {"volume_Å3_per_atom": 15.43, "density_g_per_cm3": 16.96, "formation_energy_eV_per_atom": -1.066, "band_gap_eV": 0.0, "magnetic_order": "none"}, "measured": ["Measured at an unlisted temperature: a = 3.954 Å (Bronger, Journal of the Less-Common Metals 12, 63, 1967; COD 1523300). The relaxed volume is 0.1% smaller."], "notes_on_the_results": {"notes": ["Relaxed ScPt₃: space group Pm-3m, 4 atoms in the primitive cell, 15.43 Å³ per atom, 16.96 g/cm³", "Neighbours: Sc has 12 Pt at 2.79 Å [cuboctahedron]. Pt has 4 Sc at 2.79 Å and 8 Pt at 2.79 Å [cuboctahedron]. The shortest Sc–Sc distance is 3.95 Å.", "Formation energy: −1.066 eV per atom, from hcp Sc (space group P6_3/mmc) and fcc Pt (space group Fm-3m).", "Magnetism: no moments. No lower state came from starting with parallel spins.", "Band gap (PBEsol): none, so it is a metal. The density of states at the Fermi level, averaged over about 0.1 eV, is 0.73 per eV per atom."]}, "run_times": {"this_calculation": ["PBEsol single point, 4 runs (4 atoms): from 3 s (500 k-points, spin-polarised, light settings) to 11 s (128 k-points, spin-polarised) on 4 vCPUs, summing to 26 s.", "PBEsol relaxation, 2 runs (4 atoms, 5 steps): 6 s (686 k-points) and 27 s (3,456 k-points) on 4 vCPUs.", "PBEsol single point with band energies (4 atoms, 686 k-points, bands at 140 k-points): 4 s on 4 vCPUs (AMD EPYC).", "Together these used 4.2 vCPU-minutes."]}}